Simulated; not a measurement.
{"formula": "TlGaO2", "space_group": "Ima2", "property": "spin–orbit splittings at the band edges", "method": {"name": "r²SCAN with spin–orbit coupling", "program": "dft", "known_error": "In our tests on 11 semiconductors with no atom heavier than tellurium, r²SCAN's split-off energies were typically 5% under the measured ones (in Carrier and Wei, arXiv:cond-mat/0403409), while its gaps are usually too narrow, and its spin splittings have had only one test against measurement (Sakano et al., arXiv:1205.3005)."}, "notes": ["The bands, and so the gap, were made self-consistent with spin–orbit coupling, with no atom moved.", "Coordinates of k are in the reciprocal axes of the conventional cell.", "The remaining notes are on the crystal's structure and ground state.", "The gap in r²SCAN is typically 20 to 30% too narrow, by our tests.", "With spin–orbit coupling a gap in r²SCAN is usually too narrow, so it needn't be nearer the real one than the gap without."], "structure": {"cell": {"a": 5.782, "b": 8.067, "c": 5.386}, "sites": [["Tl", "4b", 0.25, 0.1263, 0], ["Ga", "4b", 0.25, 0.6267, 0.0222], ["O", "4a", 0, 0, 0.6264], ["O", "4b", 0.25, 0.6714, 0.6872]], "relaxed_in": "r²SCAN", "starting_structure": "a calculated one from the Open Quantum Materials Database"}, "values": {"r²SCAN_gap_without_the_coupling_eV": 2.76, "r²SCAN_gap_with_the_coupling_eV": 2.55, "valence_top_at": "near k = (0.48, 0.02, 0)", "conduction_bottom_at": "near k = (0.5, 0.5, 0.21)", "valence_spin_splitting_meV": 7, "conduction_spin_splitting_meV": 120}, "ground_state": {"method": "r²SCAN", "program": "dft", "energy_above_hull_meV_per_atom": 0, "magnetic_order": "none"}, "notes_on_the_results": {"notes": ["Without the coupling, neither edge is a threefold level that lies clear of the other bands, so no split-off energy is given.", "Spins at the valence edge: the band's two branches lie 6.7 meV apart. The edge is a valley away from the k-points at which time reversal makes them meet, so it has no linear coefficient.", "Spins at the conduction edge: the band's two branches lie 120 meV apart, with their spins along [0 0 1]. The edge is a valley away from the k-points at which time reversal makes them meet, so it has no linear coefficient. Of such points the band comes nearest to the edge at the zone-boundary point k = (0.5, 0.5, 0), 271 meV higher, near which its branches part by 2αk, with α of 0.49 eV Å along [0 0 1], 0.30 roughly along [3 2 0], and 0.17 at right angles to both."]}, "run_times": {"this_property": ["r²SCAN+SOC single point with band energies (8 atoms, 72 k-points, with a search for the band edges over many further k-points): 12 s on 16 vCPUs (Intel Xeon)."]}}